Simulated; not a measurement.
{"material": "amorphous Si₆₈Ca₂₆Mg₆ oxide", "nominal_atomic_percent": {"Ca": 9.7, "Mg": 2.24, "O": 62.69, "Si": 25.37}, "how_its_cells_were_made": "The learned potential PET-MAD-S 1.6 cooled 6 melts of about 100 atoms (starting temperature 3500 to 4200 K) at 77 to 93 K/ps, with its pressure corrected to DFT's, to 45% of their starting temperature, and then to 300 K in a few ps. VASP, in r²SCAN+rVV10 without spin, then relaxed each glass's atoms and volume at 0 K. Springs kept the hot anions from pairing. So fast a quench leaves more disorder than a real glass has, and the composition may really crystallise or unmix.", "cell": "Number 6 of 6. One cell's values scatter about the glass's.", "atoms_in_the_cell": {"Ca": 10, "Mg": 2, "O": 62, "Si": 25}, "structure": {"method": "A learned potential's quench, last relaxed in r²SCAN+rVV10 by our DFT code.", "cubic_cell_side_angstrom": 11.24, "positions_angstrom": {"Ca": [[5.86, 9.52, 9.05], [9.29, 3.15, 2.72], [9.79, 7.1, 4.14], [0.35, 9.14, 1.45], [3.5, 2.97, 10.5], [1.82, 9.22, 10.12], [6.71, 8.05, 2.34], [4.8, 8.1, 5.07], [4.42, 10.79, 0.91], [0.91, 9.34, 5.08]], "Mg": [[8.77, 0.58, 9.4], [6.75, 2.49, 1.03]], "O": [[6.75, 0.46, 9.16], [4.29, 3.85, 3.5], [10.78, 8.7, 10.5], [6.32, 8.25, 7.07], [1.03, 1.59, 6.97], [10.88, 7.04, 2.18], [4.51, 6.94, 1.65], [9.02, 8.45, 6.44], [1.13, 2.45, 10.87], [4.75, 3.82, 6.05], [1.44, 5.34, 3.02], [3.09, 0.8, 5.42], [7.91, 6.23, 6.08], [8.56, 3.21, 0.66], [0.71, 7.07, 4.99], [3.82, 10.41, 9.93], [9.87, 0.62, 3.0], [0.59, 1.43, 4.55], [2.65, 7.66, 3.4], [9.04, 9.81, 8.61], [0.97, 11.01, 0.2], [3.31, 1.69, 8.83], [5.96, 2.87, 8.05], [8.72, 10.41, 10.91], [3.14, 5.72, 5.02], [9.01, 4.9, 4.1], [1.72, 10.79, 8.36], [6.04, 6.53, 10.74], [6.86, 3.02, 2.93], [2.3, 3.27, 5.26], [8.01, 6.67, 1.23], [8.22, 7.86, 10.05], [8.29, 9.82, 2.08], [8.0, 10.89, 6.57], [10.79, 10.51, 6.79], [4.28, 10.86, 7.52], [2.62, 7.26, 9.48], [2.77, 9.0, 1.06], [3.74, 5.28, 10.95], [6.22, 1.52, 5.82], [5.71, 2.57, 10.62], [3.09, 9.41, 5.66], [7.38, 3.75, 5.92], [10.3, 3.77, 9.9], [3.1, 1.35, 0.83], [7.65, 0.01, 4.1], [6.33, 9.41, 0.32], [8.15, 5.2, 10.15], [0.99, 10.49, 3.15], [5.64, 4.66, 1.43], [6.37, 5.38, 4.03], [10.56, 0.86, 8.89], [1.63, 6.55, 0.61], [6.83, 0.6, 1.1], [9.86, 9.47, 4.11], [1.49, 4.78, 9.96], [4.72, 9.13, 2.88], [7.15, 8.13, 4.55], [5.44, 10.47, 5.32], [0.69, 1.71, 2.0], [0.02, 4.54, 0.97], [8.1, 2.55, 9.46]], "Si": [[7.69, 6.56, 10.93], [2.36, 6.08, 10.45], [6.84, 0.09, 5.47], [3.93, 10.74, 5.94], [0.38, 0.39, 7.85], [1.9, 6.41, 4.16], [6.07, 2.99, 6.47], [3.59, 8.23, 2.18], [7.51, 7.81, 6.1], [7.47, 10.44, 0.76], [0.61, 5.89, 1.7], [8.76, 3.73, 10.4], [5.81, 4.21, 3.01], [0.4, 3.87, 10.74], [3.62, 4.15, 4.96], [9.25, 9.94, 7.01], [1.79, 1.78, 5.57], [5.0, 5.87, 0.54], [0.29, 0.67, 3.16], [7.7, 5.04, 5.01], [6.49, 2.04, 9.33], [9.31, 9.06, 10.07], [3.29, 0.13, 8.73], [1.5, 1.19, 0.65], [8.94, 10.54, 3.41]]}}, "density": {"method": "The volume that VASP's r²SCAN+rVV10 gave after the learned potential's quench.", "known_error": "It was 4% from the measured density (root mean square) in 45 oxide glasses and dense films.", "g_per_cm3": 2.51}, "thermal_conductivity": {"method": "Calculated by the harmonic theory of Allen and Feldman, in r²SCAN+rVV10 without spin, by our plane-wave PAW DFT code. That relaxed the cell's atoms again at its volume, to 0.003 eV/Å, and found its force constants by perturbation theory, at 500 eV and Γ. They were interpolated to 4×4×4 wavevectors, with the long-ranged forces of the Born charges. A mode's diffusivity sums its couplings to the others by the heat flux, and we gave that sum's delta function a Gaussian's standard deviation of 1.4 meV, which is four spacings of the lower half of the modes. The modes have Bose–Einstein statistics, and the structure is frozen at every temperature. Anharmonicity, the long free paths of sound waves, any electrons' heat and a film's interfaces are left out.", "known_error": "It usually reads low, and it failed its check on films. For about 55 bulk oxide glasses at room temperature, it gave a median 0.8 of the measured value, and 0.65 to 1.1 for eight in ten. About a quarter of those were measured as diffusivities, which we multiplied by our own heat capacities. For 19 oxide and nitride films the median was 0.8 too, but that range was 0.5 to 1.6, and it predicted the changes between one laboratory's films no better than assuming none. In–Zn and In–Ga–Zn oxides read 0.45 to 0.75, and no oxide of Hf or Zr could be checked. Other temperatures are nearly unchecked, and the cold values can be much lower still, as Si₃N₄'s was at 100 K.", "at_300_k_w_per_m_k": 0.821, "along_x_y_and_z_at_300_k_w_per_m_k": [0.947, 0.774, 0.743], "by_temperature_w_per_m_k": {"100 K": 0.434, "150 K": 0.59, "200 K": 0.694, "250 K": 0.767, "300 K": 0.821, "400 K": 0.895, "500 K": 0.941, "600 K": 0.971}}, "dielectric_response": {"method": "Perturbation theory in r²SCAN+rVV10 by our DFT code, on a shifted 2×2×2 mesh, with the ions' part from the harmonic modes at Γ. One soft mode can dominate that part in a cell.", "known_error": "These weren't themselves checked against measurements. In 356 oxide cells both constants were a median 2% above those of a method in VASP, whose static constant erred by about 25% against measured oxides. That one was 1.6 to 1.8 times too high for five of nine films with much La or Zr, and only 0.4 to 0.6 of the four highest measured constants, those of Nb₂O₅, SrTa₂O₆, LaLuO₃ and a bismuth borate.", "electronic_dielectric_constant": 2.4, "static_dielectric_constant": 6.35, "mean_born_charges_e": {"Ca": 2.3, "Mg": 1.95, "O": -1.69, "Si": 3.1}}, "run_times": ["r²SCAN+rVV10 relaxation, perturbation theory with a field and Allen–Feldman sums in our DFT code (99 atoms): 527 s on 16 vCPUs (AMD EPYC)."]}